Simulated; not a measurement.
{"formula": "LiMg4Os2H13", "space_group": "P6_3/mmc", "property": "point defect", "of": {"defect": "Zn on Li's site"}, "method": {"name": "r²SCAN supercell at one k-point, searched from several starting structures in PBEsol, corrected for its size, and set against HSE06's band edges", "program": "VASP 6.6.1, with our DFT code for the band edges and the permittivity, and pydefect 0.10.1 for the correction"}, "notes": ["Charges from +1 to −1 were calculated, in a supercell of 160 atoms whose images lie 9.4 Å apart. There, at one mean-value k-point, away from Γ, VASP relaxed twelve defect structures with PBEsol, and then, with r²SCAN, the best at each charge that the defect held. A relaxation stops, often at its first step in the second functional, once it is predicted to gain under 4 meV more in the first or 8 meV in the second, and that gain is counted. One that runs out of steps may have up to 50 meV left. The size correction (after Kumagai and Oba) uses a static permittivity of 8.5 to 18.9 by axis.", "The remaining notes are on the crystal's structure and ground state.", "The gap in r²SCAN is typically 20 to 30% too narrow, by our tests.", "With spin–orbit coupling a gap in r²SCAN is usually too narrow, so it needn't be nearer the real one than the gap without."], "caution": "Some of these results are doubtful; see the notes after them.", "values": {"host_band_gap_eV": 4.59, "stable_charges": [1, -1], "transition_levels": [{"charges": "+1/-1", "above_valence_band_eV": 3.51, "below_conduction_band_eV": 1.08}], "formation_energy_with_fermi_level_at_valence_band_top_eV": {"+1": -1.25, "-1": 5.78}, "formation_energy_with_fermi_level_in_mid_gap_eV": 1.05, "growth_for_these_energies": {"chemical_potentials_from_elements_at_0_K_eV": {"Zn": -0.25, "Li": -0.4}, "in_equilibrium_with": ["elemental Mg", "solid MgZn₂ from the Materials Project", "solid Li₄OsH₆ from the Materials Project", "solid Mg₂OsH₄ (structure by analogy)"]}}, "structure": {"cell": {"a": 4.696, "c": 18.359}, "sites": [["Li", "2c", "1/3", "2/3", 0.25], ["Mg", "4e", 0, 0, 0.1493], ["Mg", "4f", "1/3", "2/3", 0.5525], ["Os", "4f", "1/3", "2/3", 0.1046], ["H", "2b", 0, 0, 0.25], ["H", "12k", 0.1648, 0.3296, 0.0514], ["H", "12k", 0.4992, 0.9984, 0.1604]], "relaxed_in": "r²SCAN", "starting_structure": "a calculated one from the Materials Project"}, "ground_state": {"method": "r²SCAN", "program": "our DFT code", "energy_above_hull_meV_per_atom": 0, "magnetic_order": "none"}, "notes_on_the_results": {"notes": ["Aligned by the mean electrostatic potential, HSE06's valence-band top lies 0.60 eV below r²SCAN's, and its conduction-band bottom 0.28 eV above r²SCAN's, whose gap is 3.71 eV with the supercell's settings. These values leave out spin–orbit coupling, which narrows the ground state's gap by 0.13 eV. Unless it is said below, a deep level stays put while those edges move, so its depth changes by that edge's shift.", "The level (+1/−1) takes more than one electron at once (negative U), and there the charge 0 lies 0.50 eV higher with its electron self-trapped (and its self-interaction taken out).", "At a charge of +1, it has 7 H at 2.01 to 2.44 Å, where Li had 6 H at 2.13 Å, and lies 0.5 Å off the site. At a charge of −1, it has 7 H at 1.96 to 2.32 Å, where Li had 6 H at 2.13 Å (of which 4 H are now 3.60 to 3.62 Å away), and lies 2.4 Å off the site.", "By these energies the crystal can't form from H₂ at 1000 K and 1 bar (−0.71 eV for H), so the growth that needs the least of that gas is taken, whether or not it is the best.", "The following capture's numbers are only for information, and aren't settled, since one of its two states is never stable. At a charge of 0 the defect can capture a hole from the valence-band top, which frees 4.01 eV. The atoms then move, by 7.6 amu^½ Å in mass-weighted distance, and give 1.40 eV to phonons, so the emission peaks at 2.61 eV. Of that relaxation, 0.26 eV is the correction for the cell's size, mostly for the ions' polarisation beyond it. The motion and its forces are only those within the cell. By the forces that set off that motion, the phonons' mean energy is 50 meV, and so the Huang–Rhys factor is 28. That makes the band 0.62 eV wide at half its height in the cold, and 0.72 eV at 300 K. The two states' parabolas cross 1.2 eV up, which is the classical barrier to capture without light. Any error in HSE06's gap passes into these energies. This capture is at the level (+1/0), 4.01 eV above the valence-band top and 0.58 eV below the conduction-band bottom. That isn't among the levels above, since the state at a charge of 0 misses being stable by 0.50 eV where it comes nearest. In that state the electron traps itself. 35% of its orbital is on one Zn, with 29% in all on two Os nearby. The Zn's 5 bonds to H, of 2.01 to 2.07 Å, change by between −0.21 and +0.44 Å. The Zn moves 0.80 Å relative to those neighbours.", "With the Fermi level at the valence-band top, the formation energy is 2.76 eV at a charge of 0. By these runs that charge is never stable.", "With the Fermi level less than 1.25 eV above the valence-band top its energy is below zero, so it would form until it had pushed the Fermi level back.", "At a charge of −1 it has moved so far that it is really an interstitial beside a vacancy. Only the nearest neighbours are listed, so longer bonds may be left out. In such a compound of Os, HSE06's gap may be too wide as well as too narrow, and the levels' depths err with it. The edges' error also passes into the formation energies of charged states, and of those with a shallow or localised carrier."], "on_the_method": {"known_error": "Twenty donors' levels were 0.15 eV from measured ones on average, but the seven deeper than 0.1 eV were 0.4 off and the worst 1.4; formation energies were 0.5 eV off for Schottky and Frenkel pairs, nearly all in halides, and a like calculation of neutral oxygen vacancies was 0.8 eV off."}}, "run_times": {"this_property": ["Our DFT code, HSE06 single point with band energies (40 atoms, 16 k-points, bands at 1 k-point): 35 s on 16 vCPUs (AMD EPYC).", "Our DFT code, r²SCAN single point with band energies (40 atoms, 72 k-points, bands at 4 k-points): 14 s on 4 vCPUs (AMD EPYC).", "Our DFT code, r²SCAN DFPT Γ-point phonons, permittivity and Born charges with their ground state (40 atoms, 50 k-points, further k-points of its own for the field's response): 68 s on 16 vCPUs (AMD EPYC).", "pydefect, finite-size charge corrections, 18 runs: 2 to 12 s each on 4 vCPUs, summing to 77 s.", "Its runs, timed or not, include those on the perfect crystal, and any on an element, but not those behind its hull of competing phases."]}}